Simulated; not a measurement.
{"formula": "AgCuAl2Te4", "space_group": "I-42m", "property": "large polarons", "method": {"name": "r²SCAN+rVV10, by Fröhlich's model and Feynman's solution of it, from the band masses, the Born charges and the vibrations at Γ, with the response to a field in r²SCAN", "program": "dft", "known_error": "In our tests on six simple semiconductors and halides, the electrons' coupling lay within 20% of the value that follows from measurements in five (listed by Devreese, arXiv:cond-mat/0004497) and was half of it in CuCl (whose measured phonon we took from memory), and holes, edges of d or f bands and compounds of Pb, Bi or Po weren't tested."}, "notes": ["Spin–orbit coupling is left out. Where an edge is made of the levels of Te, other than s levels, it can change that carrier's mass severalfold, and the other values change with the mass.", "Masses are in electron masses, at the polar phonons' energy from each band edge, and α is the Fröhlich coupling. The model leaves out short-range forces, which can trap a carrier whatever its α.", "Here k is in the reciprocal vectors of the cell that is given.", "The remaining notes are on the crystal's structure and ground state.", "r²SCAN+rVV10 puts Cu's and Ag's filled d levels too high, so such a compound's gap is typically 0.6 to 1.1 eV too narrow, and can close.", "With spin–orbit coupling a gap in r²SCAN+rVV10 is usually too narrow, so it needn't be nearer the real one than the gap without."], "caution": "Some of these results are doubtful; see the notes after them.", "structure": {"cell": {"a": 6.072, "c": 12.382}, "sites": [["Ag", "2a", 0, 0, 0], ["Cu", "2b", 0, 0, 0.5], ["Al", "4d", 0, 0.5, 0.25], ["Te", "8i", 0.2368, 0.2368, 0.3747]], "relaxed_in": "r²SCAN+rVV10", "starting_structure": "a calculated one from the Alexandria database"}, "values": {"electron_frohlich_coupling": 0.166, "electron_polaron_binding_meV": 5.6, "electron_polaron_mass_m_e": 0.15, "hole_frohlich_coupling": 0.302, "hole_polaron_binding_meV": 10, "hole_polaron_mass_m_e": 0.5, "mean_longitudinal_polar_phonon_meV": 34}, "ground_state": {"method": "r²SCAN+rVV10", "program": "dft", "energy_above_hull_meV_per_atom": 22, "magnetic_order": "none"}, "notes_on_the_results": {"notes": ["ε∞ is 8.17 and ε₀ is 9.88, and 1/ε∞ − 1/ε₀, as a mean over directions, is 0.0212. The longitudinal polar modes that screen most lie between 17 and 44 meV.", "Electrons, at Γ: the conductivity mass is 0.15, and α uses ⟨√m⟩² = 0.15. Summed over the polar modes, α is 0.17, and with a mean phonon of 34 meV the length √(ħ/2mω) is 27.3 Å. The polaron is bound by 5.6 meV, and its mass is 0.15. Another valley at the zone-boundary point k = (0.5, 0.5, 0), 0.10 eV further from the gap, is left out.", "Holes, at Γ: the conductivity mass is 0.48, and α uses ⟨√m⟩² = 0.49, over 2 bands. Summed over the polar modes, α is 0.30, and with a mean phonon of 34 meV the length √(ħ/2mω) is 15.2 Å. The polaron is bound by 10.3 meV, and its mass is 0.50. By direction and band, the masses run from about 0.13 to 3.3 or more, so one mass stands for them only roughly.", "With so narrow a calculated gap, ε∞ and a light band's mass can be far off, and the polarons' values with them."]}, "run_times": {"this_property": ["r²SCAN+rVV10 finite-difference Γ-point phonons with their ground state (8 atoms, 5×5×5 k-mesh): 49 s on 16 vCPUs (AMD EPYC).", "r²SCAN DFPT permittivity and Born charges with their ground state (8 atoms, 5×5×5 k-mesh, 9×9×9 k-mesh for the density and further k-points of its own for the field's response): 2.3 min on 16 vCPUs (AMD EPYC).", "r²SCAN+rVV10 single point with band energies, 4 runs (8 atoms, 36 k-points): from 11 s (bands at 4 k-points) to 21 s (bands at 49 k-points) on 4 vCPUs (AMD EPYC), summing to 57 s.", "Together these used 53 vCPU-minutes."]}}